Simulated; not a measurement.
{"formula": "Zn2Fe(PO4)2·4H2O", "space_group": "P2_1/c", "property": "surface energy and band edges", "of": {"face": "(1 0 2)", "termination": "O, with H at 0.31 Å beneath it as cut"}, "method": {"name": "r²SCAN+U (U = 2.5 eV on Fe) on a slab, with HSE06 for the band edges that are marked so", "program": "dft", "known_error": "Magnets with a gap are untested, and on ten faces of other crystals ionisation energies were on average 0.8 eV too low in r²SCAN and 0.4 eV off in HSE06, and up to 1.7 and 1.1 too low. No slab in those tests had a U."}, "notes": ["The slab was started in the crystal's magnetic order, and no other was tried at the face.", "The band edges are the crystal's own, and leave out the face's states in the gap.", "The moments are sizes, for each element's outermost atoms, however deep those lie. Each is within a sphere whose radius is about 0.4 of its atom's shortest bond, so a change in that bond at the face changes the value by that alone.", "The cut parts a slightly buckled plane of atoms, and a face that ends in the whole plane can have very different values.", "The cut breaks 2.9 Fe–O (2.15 Å) and 2.9 Zn–O (1.94 Å) bonds per nm², besides 2.9 H···O (1.74 Å) hydrogen bonds, for the two new faces together.", "The slab is bare and stoichiometric. A learned potential (PET-OMat) chose its cut and starting positions, from which r²SCAN+U relaxed it, with its middle held. A reconstruction may have been missed.", "The remaining notes are on the crystal's structure and ground state.", "In our tests on oxides, the gap in r²SCAN with a U missed measured ones by 0.5 eV on average, and was about as often too wide as too narrow.", "r²SCAN+U can choose the wrong magnetic order, or give one to a crystal that really has none."], "caution": "Some of these results are doubtful; see the notes after them.", "structure": {"cell": {"a": 10.266, "b": 5.076, "c": 10.583, "beta": 120.8}, "sites": [["Zn", "4e", 0.5019, 0.1868, 0.1469], ["Fe", "2a", 0, 0, 0], ["H", "4e", 0.0481, 0.2077, 0.2986], ["H", "4e", 0.0593, 0.5444, 0.1632], ["H", "4e", 0.169, 0.6053, 0.9827], ["H", "4e", 0.2401, 0.6277, 0.468], ["P", "4e", 0.3105, 0.2077, 0.3106], ["O", "4e", 0.0164, 0.1872, 0.371], ["O", "4e", 0.1422, 0.2358, 0.1907], ["O", "4e", 0.185, 0.7104, 0.5107], ["O", "4e", 0.3378, 0.1328, 0.9459], ["O", "4e", 0.351, 0.5802, 0.8479], ["O", "4e", 0.4145, 0.1609, 0.759]], "relaxed_in": "r²SCAN+U (U = 2.5 eV on Fe)", "starting_structure": "a calculated one from the Materials Project", "slab": {"atoms": 300, "thickness_A": 20.4, "surface_cell": {"a": 5.08, "b": 27.5, "gamma": 90.0}}}, "values": {"surface_energy_J_per_m2": 0.46, "ionisation_energy_eV": 6.01, "electron_affinity_eV": 2.97, "ionisation_energy_hse06_eV": 6.23, "electron_affinity_hse06_eV": 2.55, "gap_at_face_eV": 2.77, "filled_surface_states_above_valence_top_eV": 0.27, "tensile_surface_stress_averaged_over_directions_N_per_m": 0.1, "outer_atoms_move_out_from_slab_middle_A": {"O": -0.08}, "moment_within_spheres_of_topmost_atoms_μB": {"Fe": 3.4}, "their_moment_within_spheres_in_the_crystal_μB": {"Fe": 3.53}}, "ground_state": {"method": "r²SCAN+U", "program": "dft", "energy_above_hull_meV_per_atom": 4, "magnetic_order": "ferromagnetic", "kind_of_order_is_decided_in_this_method": false}, "notes_on_the_results": {"notes": ["Relaxing forms new H–O bonds of 1.02 Å.", "In HSE06 the crystal and the slab may have their open shells in different states, so its band edges are less sure.", "In the slab's middle, the orbitals that have a U started from the crystal's own filling. Near its faces they went on from a thinner slab's, which had started from that too. The free atoms were slightly shaken. Some or all of the outer Fe ions ended in another filling than the crystal's. The outer ions' other fillings weren't searched, and one may lie lower.", "The remaining notes are on the crystal's structure and ground state.", "The magnetic order is undecided, since the lowest states are too close to rank with confidence."]}, "run_times": {"this_property": ["The learned potential PET-OMat, first guess at the structure, which DFT may not use (50 atoms): 15 s on 4 vCPUs (Intel Xeon).", "The learned potential PET-OMat, screening and relaxations of candidate slabs, 5 runs: from 10 s (at most 96 atoms) to 36 min (at most 200 atoms, 13 faces) on 16 vCPUs, summing to 55 min.", "r²SCAN+U relaxation in a fixed cell, 9 runs (spin-polarised): from 82 s (50 atoms, 24 k-points, 6 steps) to 26 min (300 atoms, 4 k-points, cell with vacuum, 7 steps) on 16 vCPUs, summing to 71 min.", "r²SCAN+U single point, 12 runs (spin-polarised): from 20 s (50 atoms, 24 k-points) to 15 min (300 atoms, 4 k-points, cell with vacuum) on 16 vCPUs (Intel Xeon), summing to 39 min.", "r²SCAN+U single point with band energies, 5 runs (spin-polarised): from 21 s (50 atoms, 16 k-points, bands at 1 k-point) to 20 min (300 atoms, 4 k-points, bands at 14 k-points, cell with vacuum) on 16 vCPUs (Intel Xeon), summing to 36 min.", "HSE06 single point with band energies (50 atoms, 12 k-points, bands at 1 k-point, spin-polarised): 1.9 min on 16 vCPUs (Intel Xeon).", "HSE06 single point, unfinished, 2 runs (100 atoms, 6 k-points, spin-polarised, cell with vacuum): 15 to 20 h each on 16 vCPUs (Intel Xeon).", "HSE06 single point (200 atoms, 3 k-points, spin-polarised, cell with vacuum): 5.7 h on 32 vCPUs (AMD EPYC).", "Together these used 797 vCPU-hours.", "These runs were for 3 cuts of its faces together."]}}